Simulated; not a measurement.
{"formula": "InPS4", "space_group": "I-4", "property": "shifts of the vibrations at Γ with pressure", "method": {"name": "harmonic modes at Γ, from force constants by perturbation theory in r²SCAN, in cells with 2% less and more volume, with the shape and atoms relaxed", "program": "The DFT code, with our own scripts for the modes and their slopes", "known_error": "In our tests on 14 insulators without moments, half of 62 measured slopes, all under 10 cm⁻¹ per GPa, were met within 0.4, and nine in ten within 1.1."}, "notes": ["A Grüneisen parameter is −d ln ν/d ln V, and a slope is that times the frequency over the bulk modulus, both at zero pressure and 0 K.", "In our tests, two codes' Grüneisen parameters differed by up to 0.15 for lines above 170 cm⁻¹, and mostly by up to 0.4 for those from 90 to 150, and none under 90 was compared. For a line near 90 cm⁻¹ that pressure softens fast, they were −5.9 and −4.4.", "Polar modes are taken at their transverse frequencies.", "The remaining notes are on the crystal's structure and ground state.", "The gap in r²SCAN is typically 20 to 30% too narrow, by our tests."], "caution": "The crystal's structure or ground state is in some doubt; see the notes after the results.", "values": {"highest_mode_slope_cm-1_per_GPa": 6.8, "highest_mode_gruneisen_parameter": 0.27, "least_gruneisen_parameter_of_modes_from_50_cm-1": 0.15, "modes": [{"frequency_cm-1": 84, "symmetry": "E", "allowed_in": "Raman and infrared", "gruneisen_parameter": 1.1, "slope_cm-1_per_GPa": 4.2, "kinetic_energy_and_motion": "S 81%, In 17%; turns PS₄ groups"}, {"frequency_cm-1": 112, "symmetry": "B", "allowed_in": "Raman and infrared", "gruneisen_parameter": 0.5, "slope_cm-1_per_GPa": 2.4, "kinetic_energy_and_motion": "In 51%, S 47%"}, {"frequency_cm-1": 154, "symmetry": "A", "allowed_in": "Raman", "gruneisen_parameter": 0.5, "slope_cm-1_per_GPa": 3.9, "kinetic_energy_and_motion": "S 100%; bends PS₄ groups"}, {"frequency_cm-1": 175, "symmetry": "E", "allowed_in": "Raman and infrared", "gruneisen_parameter": 0.51, "slope_cm-1_per_GPa": 4.1, "kinetic_energy_and_motion": "S 50%, In 30%, P 20%"}, {"frequency_cm-1": 255, "symmetry": "B", "allowed_in": "Raman and infrared", "gruneisen_parameter": 0.22, "slope_cm-1_per_GPa": 2.6, "kinetic_energy_and_motion": "S 71%, P 26%; bends PS₄ groups"}, {"frequency_cm-1": 264, "symmetry": "A", "allowed_in": "Raman", "gruneisen_parameter": 0.84, "slope_cm-1_per_GPa": 10.4, "kinetic_energy_and_motion": "S 100%; turns PS₄ groups"}, {"frequency_cm-1": 317, "symmetry": "B", "allowed_in": "Raman and infrared", "gruneisen_parameter": 0.5, "slope_cm-1_per_GPa": 7.4, "kinetic_energy_and_motion": "S 95%; bends PS₄ groups"}, {"frequency_cm-1": 329, "symmetry": "E", "allowed_in": "Raman and infrared", "gruneisen_parameter": 0.28, "slope_cm-1_per_GPa": 4.3, "kinetic_energy_and_motion": "S 84%; bends PS₄ groups"}, {"frequency_cm-1": 414, "symmetry": "A", "allowed_in": "Raman", "gruneisen_parameter": 0.15, "slope_cm-1_per_GPa": 3.0, "kinetic_energy_and_motion": "S 100%; stretches P–S symmetrically"}, {"frequency_cm-1": 509, "symmetry": "B", "allowed_in": "Raman and infrared", "gruneisen_parameter": 0.28, "slope_cm-1_per_GPa": 6.6, "kinetic_energy_and_motion": "P 59%, S 41%; stretches P–S antisymmetrically"}, {"frequency_cm-1": 547, "symmetry": "E", "allowed_in": "Raman and infrared", "gruneisen_parameter": 0.27, "slope_cm-1_per_GPa": 6.8, "kinetic_energy_and_motion": "P 62%, S 38%; stretches P–S antisymmetrically"}], "bulk_modulus_GPa": 21, "percent_change_of_axes_for_1_percent_of_volume": {"a": 0.48, "c": 0.05}}, "structure": {"cell": {"a": 5.757, "c": 9.043}, "sites": [["In", "2a", 0, 0, 0], ["P", "2c", 0, 0.5, 0.25], ["S", "8g", 0.1953, 0.2688, 0.3693]], "relaxed_in": "r²SCAN", "starting_structure": "a measured one from the Crystallography Open Database"}, "ground_state": {"method": "r²SCAN", "program": "dft", "energy_above_hull_meV_per_atom": 0, "magnetic_order": "none"}, "notes_on_the_results": {"notes": ["A separate calculation of its harmonic spectrum, by frozen waves, found no imaginary mode at its own wavevectors.", "The remaining notes are on the crystal's structure and ground state.", "Learned potentials relaxed some other structures of this formula and put them higher, and DFT didn't calculate them, so one may still be lower."]}, "run_times": {"this_property": ["r²SCAN relaxation in a fixed cell, 5 runs (6 atoms, 245 k-points): from 9 s (2 steps) to 15 s (4 steps) on 4 vCPUs (AMD EPYC), summing to 60 s.", "r²SCAN DFPT Γ-point phonons with their ground state, 3 runs (6 atoms, 5×5×5 k-mesh): 9 to 13 s each on 16 vCPUs (AMD EPYC), summing to 33 s.", "Together these used 13 vCPU-minutes."]}}